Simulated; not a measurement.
{"formula": "CePaTi2O8", "space_group": "I-4", "property": "refractive index and optical absorption", "method": {"name": "r²SCAN by independent particles, moved to HSE06's gap, without excitons, local fields, phonons or spin–orbit coupling", "program": "dft"}, "notes": ["Coordinates of k are in the reciprocal axes of the conventional cell.", "The remaining notes are on the crystal's structure and ground state.", "Few compounds of Pa have been made, so a missing competing phase is likelier than usual.", "r²SCAN leaves the 4f electron of trivalent Ce at the Fermi level, which can make an insulator a metal. A partly filled 4f shell has several states in r²SCAN, and a calculation can end in one that is up to 0.1 eV per atom above the lowest.", "The ground state's two gaps alone don't show whether spin–orbit coupling has inverted the bands.", "Beside the open 4f shell of trivalent Ce, Eu or Yb, the gap in r²SCAN usually opens at the 4f levels, and was 4 to 8 times too narrow in our tests on five oxides.", "r²SCAN can choose the wrong magnetic order, or give one to a crystal that really has none."], "caution": "Some of these results are doubtful; see the notes after them.", "structure": {"cell": {"a": 5.183, "c": 11.198}, "sites": [["Ce", "2a", 0, 0, 0], ["Pa", "2c", 0, 0.5, 0.25], ["Ti", "2b", 0, 0, 0.5], ["Ti", "2d", 0, 0.5, 0.75], ["O", "8g", 0.1574, 0.2545, 0.4111], ["O", "8g", 0.1761, 0.7584, 0.8287]], "relaxed_in": "r²SCAN", "starting_structure": "a calculated one from the Alexandria database"}, "values": {"refractive_index_at_589_nm": null, "onset_of_direct_absorption_at_1_per_μm_eV": null}, "ground_state": {"method": "r²SCAN", "program": "dft", "energy_above_hull_meV_per_atom": 53, "magnetic_order": "ferromagnetic", "kind_of_order_is_decided_in_this_method": false}, "notes_on_the_results": {"notes": ["The unshifted direct gap is under 0.15 eV. The dipoles grow as one over that gap, and a shift doesn't shrink them, so the absorption near the edge can be far too high. So none of the figures in these notes is given as a value.", "Optical spectrum by independent particles, in the DFT code with r²SCAN, without excitons, local fields, phonons or spin–orbit coupling. Every transition is moved up by 1.61 eV, which makes the least direct gap 1.75 eV, as in HSE06. The band gap in HSE06 is 1.70 eV, and without phonons nothing is absorbed between the two.", "The transition across r²SCAN's least direct gap, at the zone-boundary point k = (0.5, 0.5, 0.5), is forbidden or nearly so: its Kane energy 2|p|²/m is under 0.01 eV. No transition at that point up to 3.0 eV higher has a mean Kane energy of 1 eV. But absorption is strong just above that gap, from transitions at other k-points, so this one doesn't describe the edge, which is given no Kane energy.", "Averaged over polarisations, absorption reaches 1 per μm (10⁴ cm⁻¹) at 1.75 eV, which is 0.05 eV above the band gap of 1.70 eV, and 10 per μm at 1.75 eV. At 589 nm (2.10 eV) it is 39 per μm.", "Up to 9 eV, the mean ε₂, smoothed by 0.1 eV, has peaks of 9.1 at 1.9 eV, 0.22 at 3.2 eV and 5.7 at 6.8 eV.", "With the ions held, the mean permittivity is 5.94 in the static limit, for a long-wave index of 2.44 and a birefringence of 0.056. At 589 nm the mean refractive index is 1.70 (1.74 across c and 1.66 along c), with a birefringence of 0.076. That photon's energy lies above the direct gap, so the index there is the real part of a complex one, and can change fast with the wavelength. The mean index doesn't rise from 656 nm to 486, where it is 3.31 and 1.90, so it has no Abbe number.", "Sunlight (AM1.5G) offers 22.5 mA/cm² above the band gap of 1.70 eV, of which a film 500 nm thick on a mirror, with no reflection at its front, absorbs 18.2 by direct transitions. With only the radiative loss of a perfect absorber with that gap, the film's efficiency would be 23.3%.", "The shift exceeds the gap that it corrects, so the strength of the absorption near the edge is uncertain. In a magnet one shift for all transitions is crude, and those within an ion's own shell, which colour many such crystals, are missing. With Pa, spin–orbit coupling could lower the edge by anything from almost nothing to about 1.2 eV, and no value from this spectrum is corrected for that. If p, d or f levels of Pa form a band edge, spin–orbit coupling mixes them, which can brighten a weak or forbidden transition, though not one that parity forbids. r²SCAN misplaces the f levels of Ce and Pa, so the transitions from or to them are unreliable.", "The remaining notes are on the crystal's structure and ground state.", "The magnetic order is undecided, since the lowest states are too close to rank with confidence."], "on_the_method": {"known_error": "Our tests don't cover a spectrum that fails its checks."}}, "run_times": {"this_property": ["HSE06 single point (12 atoms, 4×4×4 k-mesh, spin-polarised): 88 s on 16 vCPUs (Intel Xeon).", "r²SCAN single point with independent-particle optics, 2 runs (12 atoms, 600 k-points, spin-polarised): 4.4 min (1 k-point for the optics, 49 empty bands) and 11 min (69 empty bands, k·p interpolation between the k-points) on 16 vCPUs (Intel Xeon).", "Together these used 4.4 vCPU-hours."]}}